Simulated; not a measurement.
{"formula": "FrCoAmSe3", "space_group": "Cmcm", "property": "relaxed structure and formation energy", "method": {"name": "r²SCAN+rVV10", "program": "dft", "known_error": "On compounds of Pa to Cm in our tests, with or without rVV10, it missed over 50 measured formation enthalpies by 0.07 to 0.08 eV per atom and 147 volumes by 2.2% on average."}, "notes": ["DFT took every step of the relaxation. No distortion of lower symmetry was looked for, except any that an order of spins or orbitals brings, so the crystal may be unstable against one.", "The values with spin–orbit coupling rest on a further run, with no atom moved and the spins started along c. All the others leave it out. With Pa to Cm we haven't tested the coupling's effect on the formation energy against measurement, and it can differ much between functionals and between programs.", "The hull is built from a list of measured and predicted phases of these elements, in the same method. Most of those were relaxed by a learned potential and then loosely by DFT, which in a few left the potential's cell as it was.", "The density takes Am's mass number as 243.", "The states at the Fermi level are averaged over about 0.1 eV.", "A label such as Se1 counts that element's sites, in the structure's order.", "Our list of phases has no other structure of this formula, so none was compared.", "Nearly all the compounds of Am and Fr from which the hull is built are copies of like elements' compounds, so a missing competing phase is likelier than usual.", "A partly filled 5f shell has several states in r²SCAN, and a calculation can end in one that is up to 0.1 eV per atom above the lowest, with another gap and another ranking of the magnetic orders. In our tests, r²SCAN's volumes for metals with moments on americium ran from 4 to 15% too large. In our tests against measurement, r²SCAN bound trivalent americium too weakly, by about 0.8 eV for each Am atom, and tetravalent by 0.4. So it can make americium divalent where it really isn't.", "The moments on americium are the spins alone, without the orbital moment. In trivalent americium, the usual kind, the orbital moment cancels the spin, so americium may really have no moment.", "Francium and americium have no stable isotopes, so this crystal is radioactive.", "DFT can miss strong correlation in the 5f bands of americium, so the real states at the Fermi level may be quite different.", "Without a U, r²SCAN+rVV10 can turn an insulating sulfide or selenide with moments into a metal, as r²SCAN did GaV₄S₈ in our tests, though most such metals had no gap in HSE06 either.", "r²SCAN+rVV10 can give a metal moments that are too large, or that the real one lacks, and can choose the wrong order."], "caution": "Some of these results are doubtful; see the notes after them.", "structure": {"cell": {"a": 4.16, "b": 16.053, "c": 10.995}, "sites": [["Fr", "4c", 0, 0.262, 0.25], ["Co", "4c", 0, 0.5351, 0.25], ["Am", "4a", 0, 0, 0], ["Se", "4c", 0, 0.9479, 0.25], ["Se", "8f", 0, 0.3844, 0.5654]], "relaxed_in": "r²SCAN+rVV10", "before_relaxation": {"source": "a guess, made by putting other elements into another crystal's structure, with its cell estimated from like compounds, by learned potentials and a fit to DFT's volumes", "space_group": "Cmcm", "cell": {"a": 4.214, "b": 15.979, "c": 11.327}, "sites": [["Fr", "4c", 0, 0.2579, 0.25], ["Co", "4c", 0, 0.5348, 0.25], ["Am", "4a", 0, 0, 0], ["Se", "4c", 0, 0.9494, 0.25], ["Se", "8f", 0, 0.3834, 0.5754]]}}, "values": {"formation_energy_eV_per_atom": -1.272, "energy_above_hull_meV_per_atom": 0, "band_gap_eV": 0.0, "states_at_fermi_level_per_eV_per_atom": 0.42, "unenhanced_sommerfeld_coefficient_mJ_per_K2_per_mol_of_atoms": 0.99, "density_g_per_cm3": 6.89, "volume_Å3_per_atom": 30.59, "magnetic_order": "antiferromagnetic", "kind_of_order_is_decided_in_this_method": false, "net_moment_μB_per_formula_unit": 0.0, "formation_energy_with_spin_orbit_eV_per_atom": -1.294, "band_gap_with_spin_orbit_eV": 0.0, "states_at_fermi_level_with_spin_orbit_per_eV_per_atom": 0.52, "dimensions_of_bonding": 3, "is_polar": false, "nearest_neighbours_Å": {"Co–Se": 2.41, "Am–Se": 2.87, "Fr–Se": 3.64}, "neighbours": {"Fr": "8 Se (2 at 3.64, 4 at 3.74 and 2 at 3.99 Å)", "Co": "4 Se (2 at 2.41 and 2 at 2.51 Å) [CoSe₄ tetrahedron, angles 107 to 115°]", "Am": "6 Se (2 at 2.87 and 4 at 2.88 Å) [AmSe₆ octahedron]", "Se1": "2 Co at 2.51 Å (112° apart), 2 Am at 2.87 Å and 2 Fr at 3.64 Å", "Se2": "1 Co at 2.41 Å, 2 Am at 2.88 Å and 3 Fr (2 at 3.74 and 1 at 3.99 Å)"}, "shortest_distances_of_other_pairs_Å": {"Co–Am": 3.49}, "lowest_mixture_of_other_formulas": [{"formula": "Fr2Co3Se4", "space_group": "Ibam", "share_of_atoms": 0.45, "formation_energy_eV_per_atom": -0.711, "structure_is_by_analogy": true}, {"formula": "FrAmSe2", "space_group": "P6_3/mmc", "share_of_atoms": 0.267, "formation_energy_eV_per_atom": -1.727, "structure_is_by_analogy": true}, {"formula": "Am3Se4", "space_group": "I-43d", "share_of_atoms": 0.233, "formation_energy_eV_per_atom": -2.002, "structure_is_by_analogy": true}, {"formula": "CoSe2", "space_group": "Pnnm", "share_of_atoms": 0.05, "formation_energy_eV_per_atom": -0.363, "structure_is_from": "the Materials Project"}], "energy_above_that_mixture_meV_per_atom": -6}, "notes_on_the_results": {"notes": ["Through its 4 Se, Co shares edges with 4 Am, and corners with 2 Co (Co–Se–Co 112°). Through its 6 Se, Am shares edges with 4 Co and 2 Am, and corners with 2 Am (Am–Se–Am 146°). That count leaves out Fr.", "The formation energy is relative to bcc Fr (a calculated form, as the solid has never been made), ferromagnetic fcc Co (lower in r²SCAN+rVV10 than its usual form), double hcp Am (antiferromagnetic in r²SCAN+rVV10, unlike the real metal) and trigonal Se.", "The relaxed crystal is itself among the listed phases, one built by analogy with a form of CsYbCoSe₃.", "The magnetic order is undecided, since the lowest states are too close to rank with confidence."]}, "run_times": {"relaxation_and_ground_state": ["r²SCAN+rVV10 single point (12 atoms, 24 k-points, spin-polarised): 2.8 min on 4 vCPUs (Intel Xeon).", "r²SCAN+rVV10 single point, 16 runs (spin-polarised): from 44 s (12 atoms, 120 k-points, light settings) to 4.3 min (24 atoms, 72 k-points, light settings) on 16 vCPUs, summing to 29 min.", "r²SCAN+rVV10 relaxation, 3 runs (spin-polarised): from 4.8 min (12 atoms, 120 k-points, 7 steps) to 9.2 min (24 atoms, 60 k-points, 8 steps) on 16 vCPUs (Intel Xeon), summing to 21 min.", "r²SCAN+rVV10 single point with band energies (24 atoms, 144 k-points, bands at 84 k-points, spin-polarised): 5.6 min on 16 vCPUs (Intel Xeon).", "r²SCAN+rVV10 single point with density of states (24 atoms, 32 k-points, 256-point k-mesh for the density of states, spin-polarised): 65 s on 16 vCPUs (AMD EPYC).", "r²SCAN+rVV10+SOC single point with density of states (24 atoms, 32 k-points, 256-point k-mesh for the density of states): 38 min on 16 vCPUs (AMD EPYC).", "Together these used 25 vCPU-hours."]}}